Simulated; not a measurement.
{"formula": "BaCa5Te6", "space_group": "C2/m", "property": "point defect", "of": {"defect": "K on Ba's site"}, "method": {"name": "HSE06 supercell at one k-point, with the atoms held where r²SCAN+rVV10 left them after a search in PBEsol, and corrected for its size", "program": "VASP 6.6.1, with our DFT code for the band gap and the permittivities, and pydefect 0.10.1 for the correction"}, "notes": ["Charges from +1 to −1 were calculated, in a supercell of 48 atoms whose images lie 12.1 Å apart. There, at one mean-value k-point, away from Γ, VASP relaxed ten defect structures with PBEsol, and then, with r²SCAN+rVV10, the best at each charge that the defect held. A relaxation stops, often at its first step in the second functional, once it is predicted to gain under 4 meV more in the first or 8 meV in the second, and that gain is counted. One that runs out of steps may have up to 50 meV left. The size correction (after Kumagai and Oba) uses a static permittivity of 11.7 to 12.0 by axis.", "Only the nearest neighbours are listed, so longer bonds may be left out.", "A shallow level's depth isn't the hybrid's own, since the model takes its mass and permittivity from the study in r²SCAN.", "The remaining notes are on the crystal's structure and ground state.", "The gap in r²SCAN+rVV10 is typically 20 to 30% too narrow, by our tests.", "With spin–orbit coupling a gap in r²SCAN+rVV10 is usually too narrow, so it needn't be nearer the real one than the gap without."], "caution": "Some of these results are doubtful; see the notes after them.", "structure": {"cell": {"a": 7.926, "b": 13.724, "c": 7.918, "beta": 109.57}, "sites": [["Ba", "2a", 0, 0, 0], ["Ca", "2d", 0, 0.5, 0.5], ["Ca", "4g", 0, 0.3323, 0], ["Ca", "4h", 0, 0.1632, 0.5], ["Te", "4i", 0.2622, 0, 0.7416], ["Te", "8j", 0.2391, 0.3257, 0.7414]], "relaxed_in": "r²SCAN+rVV10", "starting_structure": "a calculated one from the Alexandria database"}, "values": {"host_band_gap_eV": 2.26, "stable_charges": [0, -1], "transition_levels": [{"charges": "0/-1", "above_valence_band_eV": 0.05, "below_conduction_band_eV": 2.21, "kind": "shallow acceptor"}]}, "ground_state": {"method": "r²SCAN+rVV10", "program": "our DFT code", "energy_above_hull_meV_per_atom": 25, "magnetic_order": "none"}, "notes_on_the_results": {"notes": ["VASP then ran HSE06 on two of the defect's structures and on the perfect cell, with the atoms held. Those are the states that were stable in r²SCAN or might become so, and the hybrid hasn't tested any other charge. The valence-band top is the perfect cell's highest level, moved by r²SCAN's step from its k-point to the true top, and the gap of 2.3 eV is HSE06's by our DFT code. These values leave out spin–orbit coupling, which narrows the ground state's gap by 0.26 eV.", "As the Fermi level rises through the gap, the defect's charge goes from 0 to −1. (0/−1) is shallow: no deeper state of its hole was found, and a hydrogen-like model with a calculated band mass of 0.47 free-electron masses binds it by roughly 0.046 eV. No positive state was found to be stable in the gap.", "Counting from the valence-band top, the study from r²SCAN+rVV10's energies, in the same gap, has (0/−1) shallow, about 0.046 eV from the valence-band top by a hydrogen-like model.", "At a charge of −1, it has 6 Te at 3.35 Å, where Ba had 6 Te at 3.37 Å.", "In HSE06 some of the charge is in a band at a charge of 0, so that state is left out.", "These further numbers aren't settled. A state at a charge of 0 isn't counted, since some of the charge is in a band. If it is counted, then by HSE06's own states, at 0 and −1, (0/−1) lies 0.02 eV inside the valence band. The energy of so spread a hole depends on the cell. At its one k-point, the perfect crystal's highest filled level lies 0.26 eV below the valence-band top, and the hole gains up to 0.08 eV by exchange with itself."], "on_the_method": {"known_error": "Only two deep acceptors' levels were checked, which were 0.06 and 0.13 eV deeper than measured."}}, "run_times": {"this_property": ["Our DFT code, r²SCAN single point, 2 runs (12 atoms): 14 s (3×3×3 k-mesh) and 36 s (96 k-points) on 4 vCPUs (AMD EPYC).", "Our DFT code, r²SCAN single point with band energies, 2 runs (12 atoms, 3×3×3 k-mesh): 14 s (bands at 52 k-points) and 16 s (bands at 80 k-points) on 16 vCPUs (AMD EPYC).", "Our DFT code, r²SCAN single point with band energies (12 atoms, 3×3×3 k-mesh, bands at 26 k-points): 26 s on 4 vCPUs (AMD EPYC).", "Our DFT code, HSE06 single point with band energies, 2 runs (12 atoms, 3×3×3 k-mesh): 2.3 min (bands at 1 k-point) and 3.0 min (bands at 3 k-points) on 16 vCPUs (Intel Xeon).", "Our DFT code, r²SCAN single point with band energies (12 atoms, 60 k-points, bands at 4 k-points): 8 s on 4 vCPUs (AMD EPYC).", "Our DFT code, r²SCAN DFPT Γ-point phonons, permittivity and Born charges with their ground state (12 atoms, 36 k-points, further k-points of its own for the field's response): 2.3 min on 16 vCPUs (Intel Xeon).", "pydefect, finite-size charge corrections, 11 runs: 1 to 2 s each on 4 vCPUs (AMD EPYC), summing to 16 s.", "Its runs, timed or not, include those on the perfect crystal, and the semilocal search for the defect's structures."]}}